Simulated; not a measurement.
{"formula": "Ba2AgAu4Zn3", "space_group": "P-4m2", "property": "Bader charges", "method": {"name": "r²SCAN, with Bader's analysis of the density", "program": "our DFT code", "known_error": "In our tests on over 100 crystals, our DFT code's and VASP's mean charges of an element differed by 0.01 e in the median, and by about 0.3 e at most, in perchlorates, where our DFT code's match a calculation with all the electrons."}, "notes": ["Sites are numbered by element in the order of the structure's list, and are given only where an element's atoms differ by 0.05 e or more.", "A Bader charge is not an oxidation state: in a salt it's usually smaller, and in an alloy it also counts how the atoms share the space.", "Our own script averages the atoms' charges, and gives any maximum of the density on a bond between two like atoms of a non-metal or metalloid to those atoms.", "Electrons between the atoms, as in an electride, count as an atom's unless the density has a maximum there.", "The values leave out spin–orbit coupling."], "values": {"mean_charges_e": {"Ba": 1.35, "Ag": -0.14, "Au": -0.87, "Zn": 0.3}, "charges_of_unlike_sites_e": {"Au1": -0.82, "Au2": -0.81, "Au3": -0.91, "Zn1": 0.22, "Zn2": 0.34}, "mean_basin_volumes_Å3": {"Ba": 26.0, "Ag": 21.4, "Au": 27.5, "Zn": 16.1}}, "structure": {"cell": {"a": 4.756, "c": 10.24}, "sites": [["Ba", "2g", 0, 0.5, 0.2528], ["Ag", "1a", 0, 0, 0], ["Au", "1c", 0.5, 0.5, 0.5], ["Au", "1d", 0, 0, 0.5], ["Au", "2g", 0, 0.5, 0.8634], ["Zn", "1b", 0.5, 0.5, 0], ["Zn", "2g", 0, 0.5, 0.61]], "relaxed_in": "r²SCAN", "starting_structure": "a calculated one from the Alexandria database"}, "ground_state": {"method": "r²SCAN", "program": "our DFT code", "energy_above_hull_meV_per_atom": 30, "magnetic_order": "none"}, "run_times": {"this_property": ["Our DFT code, r²SCAN single point with Bader charges (10 atoms, 384 k-points): 42 s on 4 vCPUs (AMD EPYC)."]}}